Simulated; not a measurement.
{"formula": "BaPd3As2", "space_group": "C2/m", "property": "optical response and colour of a metal", "method": {"name": "r²SCAN", "program": "dft", "known_error": "In our tests on 21 metals, its reflectance near 633 nm missed the measured one by 4 percentage points in the median, but by 19 to 28 in copper, TiN and AuAl₂, and in an earlier test by 38 in VN."}, "notes": ["The spectrum is that of independent particles, without local fields or spin–orbit coupling. The free electrons' damping isn't calculated, but taken as 0.1 eV. The transitions between bands are smeared by 0.1 eV, and their lifetimes, which would smooth peaks and dips, are left out.", "A reflectance is a flat surface's at normal incidence, and the colour is that of its mirror reflection in daylight. They and ε are means over polarisations. The film is free-standing and has that mean ε, and the sunlight is AM1.5G. The sphere is far smaller than the wavelength, and a value for a range is a mean over photon energy.", "The lowest plasmon is taken as the first energy at which ε₁ rises through zero with an ε₂ under 2, or under 5 if that zero is sharp. The strongest peak of energy loss can lie far higher. Over 8 eV ε₁ often grazes zero, so the plasmon can be many eV wide, and another zero could have counted. Its energy hasn't been tested against measurement."], "values": {"unscreened_plasma_energy_of_free_electrons_eV": 2.96, "least_unscreened_plasma_energy_over_polarisations_eV": 2.3, "polarisation_of_plasmon_and_onset": "in the direction in which the crystal conducts best", "lowest_plasmon_eV": 11.68, "interband_onset_eV": null, "reflectance_percent": {"450 nm": 42, "550 nm": 46, "633 nm": 51, "650 nm": 52}, "permittivity_at_633_nm": {"ε1": -2.9, "ε2": 11}, "interband_ε2": {"0.5 eV": 68, "0.75 eV": 45, "1 eV": 36, "1.25 eV": 25, "1.5 eV": 16, "2 eV": 10, "3 eV": 7.9, "5 eV": 6.5}, "plasmonic_quality_−ε1/ε2_at_633_nm": 0.27, "colour_CIELAB": {"L*": 73, "a*": 2, "b*": 5, "C*": 6}, "sunlight_absorbed_by_an_opaque_piece_percent": 44, "daylight_through_a_10_nm_film_percent": 40, "width_of_hyperbolic_range_eV": 0.0, "absorption_of_a_small_sphere_in_water_um2_per_um3": {"400 to 700 nm": 25, "700 to 1350 nm": 6.9}, "mean_interband_ε2_from_800_to_2500_nm": 36}, "structure": {"cell": {"a": 16.014, "b": 4.192, "c": 7.903, "beta": 113.36}, "sites": [["Ba", "4i", 0.1536, 0, 0.0683], ["Pd", "4i", 0.0469, 0, 0.3728], ["Pd", "4i", 0.315, 0, 0.5587], ["Pd", "4i", 0.4102, 0, 0.3328], ["As", "4i", 0.1838, 0, 0.6621], ["As", "4i", 0.4781, 0, 0.813]], "relaxed_in": "r²SCAN", "starting_structure": "a calculated one from the Alexandria database"}, "ground_state": {"method": "r²SCAN", "program": "dft", "energy_above_hull_meV_per_atom": 40, "magnetic_order": "none"}, "notes_on_the_results": {"notes": ["The free electrons' plasma energy is 2.96 eV (3.8 along b, 2.6 at 48° from c and 2.3 at 25° from a). The plasmon is given for light polarised in the direction in which the crystal conducts best. That polarisation's ε₁ first rises through zero at 3.02 eV, but with an ε₂ of 7.8 that is too damped to count as a plasmon. The lowest zero that is sharp, or has little loss, is the plasmon at 11.68 eV.", "For light polarised in the direction in which the crystal conducts best, the ε₂ of the transitions between bands is already over 1 at 0.3 eV, the lowest energy that is looked at, so no onset is given. A clear window, in which it stays under 1 just above the plasmon, is looked for only where the plasmon lies under 5 eV.", "At 633 nm, by axis, ε is −6.3 + 11i at 27° from c, −4.1 + 10i along b and 1.7 + 11i at 51° from a. Depending on the polarisation, the reflectance runs from 41 to 58%, a contrast of 18 points by the unrounded values.", "The absorption of a small sphere of it in water has no strong, clear peak between 0.5 and 5 eV, but rises to 51 μm² per μm³ by 5 eV. The sphere's plasmon needs ε₁ near −3.5 and a small ε₂.", "From 1.64 eV to 2.87 eV, ε₁ is negative for one polarisation and positive for another, and that is the widest of several such stretches. But to count as hyperbolic it has to be larger in size than ε₂ in both, and no such range is 0.05 eV wide. Within that stretch it comes nearest at 2.12 eV, where ε is −4.0 + 9.9i at 29° from c and 3.1 + 11i at 52° from a."]}, "run_times": {"this_property": ["r²SCAN single point with independent-particle optics (12 atoms, 288 k-points, 206 bands, k·p interpolation between the k-points): 86 s on 16 vCPUs (AMD EPYC)."]}}